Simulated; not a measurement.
{"formula": "Y4GaC2Bi", "space_group": "P-6m2", "property": "relaxed structure and formation energy", "method": {"name": "r²SCAN", "program": "dft", "known_error": "On alloys and other crystals with few anions or none in our tests, it missed measured formation enthalpies by 0.05 eV per atom and volumes by 1.5% on average. Its competing phases and elements may have used any of our builds. Put on one zero, their energies agreed within 0.13 meV per atom in nine of ten, but about one magnetic run in fifty ended in another state."}, "notes": ["A learned potential took the relaxation's first steps, and DFT finished it. No distortion of lower symmetry was looked for, except any that an order of spins or orbitals brings, so the crystal may be unstable against one.", "The values with spin–orbit coupling rest on a further run, with no atom moved. All the others leave it out.", "The hull is built from a list of measured and predicted phases of these elements, in the same method. Most of those were relaxed by a learned potential and then loosely by DFT, which in a few left the potential's cell as it was.", "In our tests the cohesive energies of 22 transition metals missed by 0.4 eV per atom on average, and a compound carries its elements' errors in proportion.", "Without spin–orbit coupling, which lowers free atoms of Tl, Pb, Bi and Po, the cohesive energy is too high.", "The states at the Fermi level are averaged over about 0.1 eV.", "A label such as Y1 counts that element's sites, in the structure's order.", "Our list of phases has no other structure of this formula, so none was compared."], "values": {"formation_energy_eV_per_atom": -0.606, "energy_above_hull_meV_per_atom": 109, "cohesive_energy_eV_per_atom": 5.21, "band_gap_eV": 0.0, "states_at_fermi_level_per_eV_per_atom": 0.2, "unenhanced_sommerfeld_coefficient_mJ_per_K2_per_mol_of_atoms": 0.46, "density_g_per_cm3": 6.16, "volume_Å3_per_atom": 22.19, "magnetic_order": "none", "formation_energy_with_spin_orbit_eV_per_atom": -0.604, "band_gap_with_spin_orbit_eV": 0.0, "states_at_fermi_level_with_spin_orbit_per_eV_per_atom": 0.2, "dimensions_of_bonding": 3, "is_polar": false, "nearest_neighbours_Å": {"Y–C": 2.45, "Y–Ga": 3.18, "Y–Bi": 3.38}, "neighbours": {"Y1": "3 C at 2.45 Å, 3 Bi at 3.38 Å and 9 Y (3 at 3.41 and 6 at 3.65 Å)", "Y2": "3 C at 2.55 Å, 3 Ga at 3.18 Å and 9 Y (3 at 3.41 and 6 at 3.65 Å)", "Ga": "6 Y at 3.18 Å", "C": "6 Y (3 at 2.45 and 3 at 2.55 Å) [CY₆ octahedron, angles 86 to 96°]", "Bi": "6 Y at 3.38 Å and 6 Bi at 3.65 Å [anticuboctahedron]"}, "shortest_distances_of_other_pairs_Å": {"Ga–Ga": 3.65}, "lowest_mixture_of_other_formulas": [{"formula": "Y3C4", "space_group": "P4/mnc", "share_of_atoms": 0.35, "formation_energy_eV_per_atom": -0.475, "structure_is_from": "the Materials Project"}, {"formula": "YBi", "space_group": "Fm-3m", "share_of_atoms": 0.25, "formation_energy_eV_per_atom": -1.128, "structure_is_from": "the Materials Project"}, {"formula": "Y3GaC", "space_group": "Imma", "share_of_atoms": 0.25, "formation_energy_eV_per_atom": -0.612, "structure_is_by_analogy": true}, {"formula": "YGa", "space_group": "Cmcm", "share_of_atoms": 0.15, "formation_energy_eV_per_atom": -0.764, "structure_is_from": "the Materials Project"}], "energy_above_that_mixture_meV_per_atom": 109}, "structure": {"cell": {"a": 3.646, "c": 15.42}, "sites": [["Y", "2g", 0, 0, 0.3286], ["Y", "2h", "1/3", "2/3", 0.1543], ["Ga", "1a", 0, 0, 0], ["C", "2i", "2/3", "1/3", 0.2475], ["Bi", "1d", "1/3", "2/3", 0.5]], "relaxed_in": "r²SCAN", "before_relaxation": {"source": "a calculated one from the Open Quantum Materials Database", "space_group": "P-6m2", "cell": {"a": 3.635, "c": 15.568}, "sites": [["Y", "2g", 0, 0, 0.3291], ["Y", "2h", "1/3", "2/3", 0.1559], ["Ga", "1a", 0, 0, 0], ["C", "2i", "2/3", "1/3", 0.2481], ["Bi", "1d", "1/3", "2/3", 0.5]]}}, "notes_on_the_results": {"notes": ["Through its 3 C, each Y shares edges with 3 Y, and corners with 9 Y (Y–C–Y 91 to 176°). That count leaves out Ga and Bi.", "The formation energy is relative to hcp Y (ferromagnetic in r²SCAN, unlike the real metal; the moments lower that metal by about 40 meV per Y atom), α-Ga, graphite and rhombohedral Bi.", "No lower state came from starting with parallel or opposed spins."]}, "run_times": {"relaxation_and_ground_state": ["The learned potential PET-MAD, first guess at the structure, which DFT may not use (8 atoms): 12 s on 4 vCPUs (AMD EPYC).", "r²SCAN single point, 7 runs (8 atoms): from 11 s (400 k-points, light settings) to 35 s (784 k-points) on 4 vCPUs (Intel Xeon), summing to 2.4 min.", "r²SCAN single point, 3 runs (16 atoms, spin-polarised, light settings): from 21 s to 49 s (both of those: 200 k-points) on 16 vCPUs (Intel Xeon), summing to 1.8 min.", "r²SCAN relaxation (8 atoms, 300 k-points, 6 steps): 26 s on 4 vCPUs (Intel Xeon).", "r²SCAN relaxation (8 atoms, 784 k-points, 4 steps): 15 s on 16 vCPUs (Intel Xeon).", "r²SCAN single point with band energies (8 atoms, 363 k-points, bands at 125 k-points): 43 s on 4 vCPUs (Intel Xeon).", "r²SCAN single point with density of states (8 atoms, 128 k-points, 1,024-point k-mesh for the density of states): 29 s on 4 vCPUs (Intel Xeon).", "r²SCAN+SOC single point with density of states (8 atoms, 128 k-points, 1,024-point k-mesh for the density of states): 27 s on 16 vCPUs (Intel Xeon).", "Together these used 57 vCPU-minutes."]}}